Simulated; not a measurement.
{"formula": "Ca2Pd4GaAl3", "space_group": "P-4m2", "property": "plasma frequency and Fermi velocity", "method": {"name": "r²SCAN", "program": "The DFT code and BoltzTraP2 26.3.1", "known_error": "In our tests on 28 metals, its plasma frequencies missed the measured ones by 13% in the median and were mostly too high, most of all in the magnets Fe and FeSn, at 1.7 and 2.6 times the measured."}, "notes": ["BoltzTraP2 interpolated the bands from 126 irreducible k-points. The sums over the Fermi surface are at 300 K, without spin–orbit coupling. The plasma frequency is Drude's, unscreened. All electrons are taken to have one mean free path λ, which isn't calculated. Correlations that make electrons heavier are left out."], "values": {"plasma_frequency_eV": 5.25, "rms_fermi_velocity_1e5_m_per_s": 6.76, "resistivity_times_mean_free_path_1e-16_ohm_m2": 12.7, "lowest_plasma_frequency_eV": 3.99, "highest_plasma_frequency_eV": 5.77, "resistivity_times_mean_free_path_along_best_axis_1e-16_ohm_m2": 10.4, "resistivity_times_mean_free_path_along_worst_axis_1e-16_ohm_m2": 22.7}, "structure": {"cell": {"a": 4.385, "c": 9.826}, "sites": [["Ca", "2g", 0, 0.5, 0.2464], ["Pd", "1a", 0, 0, 0], ["Pd", "1b", 0.5, 0.5, 0], ["Pd", "2g", 0, 0.5, 0.6295], ["Ga", "1c", 0.5, 0.5, 0.5], ["Al", "1d", 0, 0, 0.5], ["Al", "2g", 0, 0.5, 0.8792]], "relaxed_in": "r²SCAN", "starting_structure": "a calculated one from the Alexandria database"}, "ground_state": {"method": "r²SCAN", "program": "dft", "energy_above_hull_meV_per_atom": 50, "magnetic_order": "none"}, "notes_on_the_results": {"notes": ["The plasma frequency is 5.77 eV in the ab plane and 3.99 along c, with a root mean square of 5.25. On their own k-mesh, these sums have 0.44 states per eV and atom at the Fermi level.", "The resistivity times λ is 10.4 × 10⁻¹⁶ Ω m² in the ab plane and 22.7 along c, with a harmonic mean of 12.7."]}, "run_times": {"this_property": ["r²SCAN single point with band energies (10 atoms, 256 k-points, bands at 50 k-points): 30 s on 4 vCPUs (AMD EPYC).", "r²SCAN single point with band energies, 2 runs (10 atoms, 256 k-points): 15 s (bands at 126 k-points) and 16 s (bands at 320 k-points) on 16 vCPUs (AMD EPYC).", "BoltzTraP2, band interpolation and Boltzmann transport, 2 runs (10 atoms, 10 bands): 10 s (50 irreducible k-points) and 10 s (126 irreducible k-points) on 4 vCPUs (AMD EPYC).", "Together these used 12 vCPU-minutes."]}}